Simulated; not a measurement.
{"series": "CoH* → Co* + H*, on the clean faces of conductors", "what_changes": "the face", "about": "These values are gathered from the members' own records, and the series may have further members that aren't given here. A pair of members is compared in the methods that have both. The methods disagree on it if two put it in opposite orders, each by more than any stated margin, and it's otherwise too close to tell if one is within that margin. Signs are counted likewise. A percentage is null where the mean size is within the margin. Agreement between methods doesn't show that they're right.", "quantities": [{"quantity": "the reaction's energy, in eV", "methods_and_checks": ["Plane-wave PAW DFT. rev-vdW-DF2 made the structures and vibrations, from starts that learned potentials proposed, and r²SCAN+rVV10, optB88-vdW and RPBE are single points on those structures. optB88-vdW is close kin to rev-vdW-DF2, so their agreement shows little, and RPBE has no dispersion, so it binds large fragments too weakly. A star marks what is adsorbed. Each fragment is alone in its cell on a clean face, where a film that grows is crowded and rough. Energies are electronic, with no zero-point energy unless they say so. Against 9 binding energies of H, O and small molecules on Ru, Rh and Ir, derived from measurements, the mean absolute error was 0.33 eV (29% of the mean size) in rev-vdW-DF2, 0.49 (43%) in r²SCAN+rVV10, 0.33 (29%) in optB88-vdW and 0.29 (25%) in RPBE. In rev-vdW-DF2, all of them were too strong. RPBE's error is mostly that of NH₃ and two alkanes, which it binds too weakly or not at all. In rev-vdW-DF2, 7 differences between them of over 0.2 eV (0.61 on average) were 25% off, and 100% had the right sign. So rev-vdW-DF2 missed our pass mark (0.2 eV and 25%, with differences under 50% off and 85% right in sign). Trends between faces are barely tested. No measured case had a halogen, a precursor or a large ligand, or was on Mo or a compound. In all 26 whole reactions that were checked against tabulated enthalpies (of metal halides, carbonyls and RuO₄), all four methods put the way from the gaseous precursor to the film too far uphill, by a mean 1.6 to 1.9 eV a molecule (47% to 57% of the mean size). Their spread doesn't show this error, and how it's shared among the steps is unknown."], "members": [{"member": "Co(0001)", "rev-vdW-DF2": -0.29, "r²SCAN+rVV10": -0.34, "optB88-vdW": -0.31, "RPBE": -0.32}, {"member": "CoAl(110)", "note": "CoH* has a moment, but r²SCAN+rVV10 would make the whole slab a magnet. So that method ran without spin, and its energy includes rev-vdW-DF2's change with spin, of -0.49 eV. CoH* has a moment in RPBE that differs from rev-vdW-DF2's by over 2 μB, so that energy may include the slab's own magnetism. Co* has a moment, but r²SCAN+rVV10 would make the whole slab a magnet. So that method ran without spin, and its energy includes rev-vdW-DF2's change with spin, of -0.68 eV. Co* has a moment in RPBE that differs from rev-vdW-DF2's by over 2 μB, so that energy may include the slab's own magnetism. Co* had the program's warning on its electronic state: unconfirmed state.", "rev-vdW-DF2": -0.4, "optB88-vdW": -0.38, "RPBE": -0.46}, {"member": "CoSi(100)", "note": "CoH* has a moment, but r²SCAN+rVV10 would make the whole slab a magnet. So that method ran without spin, and its energy includes rev-vdW-DF2's change with spin, of -0.10 eV. Co* has a moment, but r²SCAN+rVV10 would make the whole slab a magnet. So that method ran without spin, and its energy includes rev-vdW-DF2's change with spin, of -0.08 eV.", "rev-vdW-DF2": 0.42, "r²SCAN+rVV10": 0.51, "optB88-vdW": 0.42, "RPBE": 0.42}, {"member": "CoSi₂(110)", "rev-vdW-DF2": -0.13, "r²SCAN+rVV10": -0.18, "optB88-vdW": -0.14, "RPBE": -0.15}, {"member": "CoSi₂(111)", "rev-vdW-DF2": -0.14, "r²SCAN+rVV10": -0.4, "optB88-vdW": -0.17, "RPBE": -0.2}]}, {"quantity": "the barrier, as the rise from the reactants to the highest of them, the top and the products, in eV", "methods_and_checks": ["Plane-wave PAW DFT. rev-vdW-DF2 made the structures and vibrations, from starts that learned potentials proposed, and r²SCAN+rVV10, optB88-vdW and RPBE are single points on those structures. optB88-vdW is close kin to rev-vdW-DF2, so their agreement shows little, and RPBE has no dispersion, so it binds large fragments too weakly. A star marks what is adsorbed. Each fragment is alone in its cell on a clean face, where a film that grows is crowded and rough. Energies are electronic, with no zero-point energy unless they say so. Against 15 barriers of small molecules on Ru, Rh, Ir and NiAl, derived from measurements (three are those of functionals that match molecular beams, one of them RPBE), the mean absolute error was 0.41 eV (46% of the mean size) in rev-vdW-DF2, 0.50 (55%) in r²SCAN+rVV10, 0.35 (39%) in optB88-vdW and 0.16 (18%) in RPBE. On average rev-vdW-DF2 put the 7 from the gas 0.56 eV (77%) too low, the 5 splittings on the surface 0.29 eV (31%) too low and the 3 recombinations 0.28 eV (22%) too high. In rev-vdW-DF2, 29 differences between them of over 0.2 eV (0.87 on average) were 58% off, and 86% had the right sign. So rev-vdW-DF2 missed our pass mark (0.2 eV and 25%, with differences under 50% off and 85% right in sign). RPBE met it. Trends between faces are barely tested. No measured case had a halogen, a precursor or a large ligand, or was on Mo or a silicide. In all 26 whole reactions that were checked against tabulated enthalpies (of metal halides, carbonyls and RuO₄), all four methods put the way from the gaseous precursor to the film too far uphill, by a mean 1.6 to 1.9 eV a molecule (47% to 57% of the mean size). Their spread doesn't show this error, and how it's shared among the steps is unknown."], "members": [{"member": "Co(0001)", "note": "The saddle's mode hardly changes the reacting Co–H distance, so it's mainly another motion, such as a turn, a slide or an approach to the slab.", "rev-vdW-DF2": 0.05, "r²SCAN+rVV10": 0.11, "optB88-vdW": 0.04, "RPBE": 0.05}, {"member": "CoAl(110)", "note": "CoH* has a moment, but r²SCAN+rVV10 would make the whole slab a magnet. So that method ran without spin, and its energy includes rev-vdW-DF2's change with spin, of -0.49 eV. CoH* has a moment in RPBE that differs from rev-vdW-DF2's by over 2 μB, so that energy may include the slab's own magnetism. Co* has a moment, but r²SCAN+rVV10 would make the whole slab a magnet. So that method ran without spin, and its energy includes rev-vdW-DF2's change with spin, of -0.68 eV. Co* has a moment in RPBE that differs from rev-vdW-DF2's by over 2 μB, so that energy may include the slab's own magnetism. Co* had the program's warning on its electronic state: unconfirmed state. The top has a moment, but r²SCAN+rVV10 would make the whole slab a magnet. So that method ran without spin, and its energy includes rev-vdW-DF2's change with spin, of -0.51 eV.", "rev-vdW-DF2": 0.03, "r²SCAN+rVV10": 0.04, "optB88-vdW": 0.03, "RPBE": 0.01}, {"member": "CoSi(100)", "note": "CoH* has a moment, but r²SCAN+rVV10 would make the whole slab a magnet. So that method ran without spin, and its energy includes rev-vdW-DF2's change with spin, of -0.10 eV. Co* has a moment, but r²SCAN+rVV10 would make the whole slab a magnet. So that method ran without spin, and its energy includes rev-vdW-DF2's change with spin, of -0.08 eV. The top has a moment, but r²SCAN+rVV10 would make the whole slab a magnet. So that method ran without spin, and its energy includes rev-vdW-DF2's change with spin, of -0.11 eV.", "rev-vdW-DF2": 0.42, "r²SCAN+rVV10": 0.51, "optB88-vdW": 0.42, "RPBE": 0.42}, {"member": "CoSi₂(110)", "rev-vdW-DF2": 0.3, "r²SCAN+rVV10": 0.32, "optB88-vdW": 0.31, "RPBE": 0.3}, {"member": "CoSi₂(111)", "rev-vdW-DF2": 0.19, "r²SCAN+rVV10": 0.0, "optB88-vdW": 0.18, "RPBE": 0.17}], "agreement": {"margin": 0.05, "all methods but RPBE": {"on_each_member's_sign": {"agree": 2, "disagree": 0, "too_close_to_tell": 3}, "on_each_pair's_order": {"agree": 7, "disagree": 1, "too_close_to_tell": 2}}, "all methods": {"on_each_member's_sign": {"agree": 2, "disagree": 0, "too_close_to_tell": 3}, "on_each_pair's_order": {"agree": 7, "disagree": 1, "too_close_to_tell": 2}}, "r²SCAN+rVV10 against rev-vdW-DF2": {"on_each_member's_sign": {"agree": 2, "disagree": 0, "too_close_to_tell": 3}, "on_each_pair's_order": {"agree": 7, "disagree": 1, "too_close_to_tell": 2}, "mean_difference": -0.002, "mean_absolute_difference_as_percent_of_the_mean_size": 37.4, "mean_absolute_difference_in_changes_between_members_as_percent_of_their_mean_size": 59.2}, "optB88-vdW against rev-vdW-DF2": {"on_each_member's_sign": {"agree": 3, "disagree": 0, "too_close_to_tell": 2}, "on_each_pair's_order": {"agree": 9, "disagree": 0, "too_close_to_tell": 1}, "mean_difference": -0.002, "mean_absolute_difference_as_percent_of_the_mean_size": 3.0, "mean_absolute_difference_in_changes_between_members_as_percent_of_their_mean_size": 4.9}, "RPBE against rev-vdW-DF2": {"on_each_member's_sign": {"agree": 3, "disagree": 0, "too_close_to_tell": 2}, "on_each_pair's_order": {"agree": 9, "disagree": 0, "too_close_to_tell": 1}, "mean_difference": -0.008, "mean_absolute_difference_as_percent_of_the_mean_size": 4.0, "mean_absolute_difference_in_changes_between_members_as_percent_of_their_mean_size": 5.8}}}]}